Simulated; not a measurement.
{"formula": "TaGe2", "space_group": "P6_222", "property": "relaxed structure and formation energy", "method": {"name": "r²SCAN", "program": "dft", "known_error": "On alloys and other crystals with few anions or none in our tests, it missed measured formation enthalpies by 0.05 eV per atom and volumes by 1.5% on average."}, "notes": ["A learned potential took the relaxation's first steps, and DFT finished it. No distortion of lower symmetry was looked for, except any that an order of spins or orbitals brings, so the crystal may be unstable against one.", "The values with spin–orbit coupling rest on a further run, with no atom moved. All the others leave it out.", "The hull is built from a list of measured and predicted phases of these elements, in the same method. Most of those were relaxed by a learned potential and then loosely by DFT, which in a few left the potential's cell as it was.", "In our tests the cohesive energies of 22 transition metals missed by 0.4 eV per atom on average, and a compound carries its elements' errors in proportion.", "The states at the Fermi level are averaged over about 0.1 eV.", "The formation energy is relative to bcc Ta and diamond Ge.", "Our list of phases has no other structure of this formula, so none was compared."], "structure": {"cell": {"a": 4.973, "c": 6.737}, "sites": [["Ta", "3c", 0.5, 0, 0], ["Ge", "6i", 0.1634, 0.3268, 0]], "relaxed_in": "r²SCAN", "before_relaxation": {"source": "a measured one from the Crystallography Open Database", "space_group": "P6_222", "cell": {"a": 4.938, "c": 6.73}, "sites": [["Ta", "3c", 0.5, 0, 0], ["Ge", "6i", 0.164, 0.328, 0]]}}, "values": {"formation_energy_eV_per_atom": -0.197, "energy_above_hull_meV_per_atom": 26, "cohesive_energy_eV_per_atom": 5.44, "band_gap_eV": 0.0, "states_at_fermi_level_per_eV_per_atom": 0.39, "unenhanced_sommerfeld_coefficient_mJ_per_K2_per_mol_of_atoms": 0.92, "density_g_per_cm3": 11.26, "volume_Å3_per_atom": 16.03, "magnetic_order": "none", "formation_energy_with_spin_orbit_eV_per_atom": -0.196, "band_gap_with_spin_orbit_eV": 0.0, "states_at_fermi_level_with_spin_orbit_per_eV_per_atom": 0.36, "dimensions_of_bonding": 3, "is_polar": false, "nearest_neighbours_Å": {"Ge–Ge": 2.65, "Ta–Ge": 2.67}, "neighbours": {"Ta": "10 Ge (4 at 2.67, 4 at 2.86 and 2 at 2.90 Å) and 4 Ta at 3.35 Å", "Ge": "5 Ge (2 at 2.65, 1 at 2.82 and 2 at 2.90 Å) and 5 Ta (2 at 2.67, 2 at 2.86 and 1 at 2.90 Å)"}, "lowest_mixture_of_other_formulas": [{"formula": "Ta5Ge3", "space_group": "I4/mcm", "share_of_atoms": 0.533, "formation_energy_eV_per_atom": -0.418, "structure_is_from": "our own calculations"}, {"formula": "Ge", "share_of_atoms": 0.467}], "energy_above_that_mixture_meV_per_atom": 26}, "measured": ["Measured at an unlisted temperature: a = 4.938 Å and c = 6.730 Å (Bulletin de l'Academie Polonaise des Sciences, Serie des Sciences Chimiques 20, 429, 1972; COD 1528656). The relaxed volume is 1.5% larger. In the measured cell, the relaxed fractional coordinates put every atom within 0.01 Å of its measured place.", "Measured: band gap 0 eV (C40, a metal, no gap).", "Measured: density 11.392 g/cm³ (CrSi2 type, X-ray density).", "Measured: density 11.28 g/cm³ (CrSi2 type, pycnometric).", "Measured: volume 15.79 Å³/atom (diffraction)."], "notes_on_the_results": {"notes": ["The relaxed crystal is itself among the listed phases, one from the Materials Project, and the Materials Project or the COD lists a sample in its space group.", "No lower state came from starting with parallel or opposed spins."]}, "run_times": {"relaxation_and_ground_state": ["r²SCAN single point, 9 runs: from 6 s (9 atoms, 294 k-points, light settings) to 98 s (9 atoms, 294 k-points, spin-polarised, light settings) on 4 vCPUs (Intel Xeon), summing to 5.4 min.", "r²SCAN single point, 3 runs (18 atoms, spin-polarised, light settings): from 62 s (144 k-points) to 1.7 min (147 k-points) on 16 vCPUs (Intel Xeon), summing to 4.0 min.", "r²SCAN relaxation (9 atoms, 384 k-points, 5 steps): 59 s on 4 vCPUs (Intel Xeon).", "r²SCAN single point with band energies (9 atoms, 384 k-points, bands at 146 k-points): 38 s on 4 vCPUs (Intel Xeon).", "r²SCAN single point with density of states (9 atoms, 180 k-points, 1,440-point k-mesh for the density of states): 20 s on 4 vCPUs (Intel Xeon).", "r²SCAN+SOC single point with density of states (9 atoms, 180 k-points, 1,440-point k-mesh for the density of states): 1.7 min on 16 vCPUs (Intel Xeon).", "Together these used 2.0 vCPU-hours."]}}